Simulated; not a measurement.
{"formula": "Pd2Pt2Cu", "space_group": "Immm", "property": "magnetic moments under pressure", "method": {"name": "r²SCAN, from cells of slightly less and more volume with the shape and atoms relaxed, at 0 K", "program": "dft", "known_error": "In our tests of r²SCAN on three strongly magnetic metals, the net moment's fall with pressure was within 12% of the measured one in two of them, but three times too small in YFe₂, and in 29 crystals whose d ln m/d ln V was 1 or more, another meta-GGA found no magnetic order in half, and typically differed by a factor of two in the rest."}, "notes": ["The values leave out spin–orbit coupling."], "caution": "Some of these results are doubtful; see the notes after them.", "structure": {"cell": {"a": 2.745, "b": 3.851, "c": 13.678}, "sites": [["Pd", "4i", 0, 0, 0.1986], ["Pt", "4i", 0, 0, 0.4039], ["Cu", "2a", 0, 0, 0]], "relaxed_in": "r²SCAN", "starting_structure": "a calculated one from the Alexandria database"}, "values": {"log_moment_slope_with_log_volume": null, "hydrostatic_bulk_modulus_GPa": 211}, "ground_state": {"method": "r²SCAN", "program": "dft", "energy_above_hull_meV_per_atom": 28, "magnetic_order": "ferromagnetic", "kind_of_order_is_decided_in_this_method": false}, "notes_on_the_results": {"notes": ["With 2% less and more volume (steps of 0.02 in ln V), and the shape and atoms relaxed, in the same magnetic order, the pressure changes by +4.44 and −4.00 GPa, which is a bulk modulus of 211 GPa. Each 1% of volume changes a by 0.28%, b by 0.43% and c by 0.29%.", "The integral of the spin density's size, which is 0.19 μB per atom, changes by −11.53% when squeezed and by +6.66% when stretched. Those make no single slope, as where the spin state changes. The squeezed side alone gives a d ln m/d ln V of 5.77 and the stretched side 3.33, and neither counts as a result.", "The remaining notes are on the crystal's structure and ground state.", "The magnetic order is undecided, since the lowest states are too close to rank with confidence. DFT often gives a metal weak moments that the real one lacks, so this one's may not be real.", "The moments vanish in a run with spin–orbit coupling, so the magnetic order that is given may exist only without it."]}, "run_times": {"this_property": ["r²SCAN relaxation in a fixed cell, 8 runs (5 atoms, 1,280 k-points, spin-polarised): from 11 s (2 steps) to 24 s (4 steps) on 16 vCPUs, summing to 2.4 min."]}}